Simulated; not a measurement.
{"formula": "Fe2PdO", "space_group": "Cm", "property": "relaxed structure and formation energy", "method": {"name": "r²SCAN", "program": "dft", "known_error": "On magnetic metals in our tests, it missed measured formation enthalpies by 0.08 eV per atom and volumes by 2% on average. Its competing phases and elements may have used any of our builds. Put on one zero, their energies agreed within 0.13 meV per atom in nine of ten, but about one magnetic run in fifty ended in another state."}, "notes": ["A learned potential took the relaxation's first steps, and DFT finished it. No distortion of lower symmetry was looked for, except any that an order of spins or orbitals brings, so the crystal may be unstable against one.", "The hull is built from a list of measured and predicted phases of these elements, in the same method. Most of those were relaxed by a learned potential and then loosely by DFT, which in a few left the potential's cell as it was.", "In our tests the cohesive energies of 22 transition metals missed by 0.4 eV per atom on average, and a compound carries its elements' errors in proportion.", "The states at the Fermi level are averaged over about 0.1 eV.", "A label such as Fe1 counts that element's sites, in the structure's order.", "Our list of phases has no other structure of this formula, so none was compared.", "r²SCAN can give a metal moments that are too large, or that the real one lacks, and can choose the wrong order."], "structure": {"cell": {"a": 9.09, "b": 5.246, "c": 5.16, "beta": 122.25}, "sites": [["Fe", "2a", 0, 0, 0], ["Fe", "2a", 0.2282, 0, 0.701], ["Fe", "4b", 0.361, 0.2357, 0.4336], ["Pd", "2a", 0.5563, 0, 0.9861], ["Pd", "2a", 0.6737, 0, 0.5992], ["O", "2a", 0.236, 0, 0.0906], ["O", "2a", 0.9848, 0, 0.3524]], "relaxed_in": "r²SCAN", "before_relaxation": {"source": "a calculated one from the Alexandria database", "space_group": "I-42d", "cell": {"a": 5.984, "c": 6.924}, "sites": [["Fe", "8d", 0.3337, 0.25, 0.125], ["Pd", "4a", 0, 0, 0], ["O", "4b", 0, 0, 0.5]]}}, "values": {"formation_energy_eV_per_atom": -0.474, "energy_above_hull_meV_per_atom": 306, "cohesive_energy_eV_per_atom": 4.54, "band_gap_eV": 0.0, "states_at_fermi_level_per_eV_per_atom": 0.4, "unenhanced_sommerfeld_coefficient_mJ_per_K2_per_mol_of_atoms": 0.95, "density_g_per_cm3": 7.47, "volume_Å3_per_atom": 13.01, "magnetic_order": "antiferromagnetic", "kind_of_order_is_decided_in_this_method": true, "net_moment_μB_per_formula_unit": 0.0, "dimensions_of_bonding": 3, "is_polar": true, "nearest_neighbours_Å": {"Fe–O": 1.9, "Fe–Pd": 2.53}, "neighbours": {"Fe1 and Fe2": "2 O at 1.90 to 1.97 Å (110 to 114° apart), 3 Pd at 2.53 to 2.68 Å and 2 Fe at 2.58 to 2.85 Å", "Fe3": "2 O at 1.95 and 1.97 Å (112° apart), 4 Fe at 2.47 to 2.85 Å and 4 Pd at 2.67 to 2.85 Å", "Pd1": "7 Fe at 2.53 to 2.85 Å and 2 Pd at 2.72 and 2.75 Å", "Pd2": "7 Fe (1 at 2.55, 4 at 2.67 and 2 at 2.78 Å) and 2 Pd at 2.72 and 2.75 Å", "O1 and O2": "4 Fe at 1.90 to 1.97 Å"}, "lowest_mixture_of_other_formulas": [{"formula": "Fe3O4", "space_group": "Fd-3m", "share_of_atoms": 0.438, "formation_energy_eV_per_atom": -1.639, "structure_is_from": "the Materials Project"}, {"formula": "Fe3Pd", "space_group": "P4/nmm", "share_of_atoms": 0.3, "formation_energy_eV_per_atom": -0.07, "structure_is_from": "our own calculations"}, {"formula": "FePd2", "space_group": "I4/mmm", "share_of_atoms": 0.263, "formation_energy_eV_per_atom": -0.161, "structure_is_from": "Alexandria"}], "energy_above_that_mixture_meV_per_atom": 306}, "notes_on_the_results": {"notes": ["The crystal's relaxation began in space group I-42d with 8 atoms in the primitive cell, and didn't keep that symmetry.", "The formation energy is relative to ferromagnetic bcc Fe, fcc Pd (ferromagnetic in r²SCAN, unlike the real metal; the moments lower that metal by about 10 meV per Pd atom) and O₂ molecules."]}, "run_times": {"relaxation_and_ground_state": ["The learned potential PET-OMat, first guess at the structure, which DFT may not use (8 atoms): 10 s on 4 vCPUs (AMD EPYC).", "r²SCAN single point, 32 runs: from 12 s (8 atoms, 384 k-points, light settings) to 3.6 min (16 atoms, 500 k-points, spin-polarised) on 4 vCPUs, summing to 49 min.", "r²SCAN single point, 24 runs (spin-polarised): from 17 s (16 atoms, 216 k-points, light settings) to 1.8 min (16 atoms, 500 k-points) on 16 vCPUs, summing to 15 min.", "r²SCAN relaxation, 14 runs (spin-polarised): from 20 s (8 atoms, 7×7×7 k-mesh, 7 steps) to 3.9 min (16 atoms, 196 k-points, 18 steps) on 16 vCPUs, summing to 27 min.", "r²SCAN single point (8 atoms, 384 k-points, spin-polarised, light settings): 43 s on 4 vCPUs (AMD EPYC).", "r²SCAN single point with band energies, 2 runs (16 atoms, 500 k-points, spin-polarised): 1.9 min (bands at 298 k-points) and 2.0 min (bands at 297 k-points) on 16 vCPUs (Intel Xeon).", "Together these used 16 vCPU-hours."]}}